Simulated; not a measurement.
{"title": "H• breaking the Si–Si back bond of (*Ge)(*GeH)(*Si)SiH, on Si₀.₅Ge₀.₅(100)-(2×1), with one H on each dimer atom, at site 2", "sort": "a radical's attack on a back bond", "process": "chemical etching, by neutral molecules or atoms in a vacuum, with no ions, light or solvent", "equation": "(*Ge)(*GeH)(*Si)SiH + H(g) → (*Ge)(*GeH)SiH₂ + *Si•", "notation": "A star marks an atom that is bound to the rest of the solid, a dot a dangling bond, and (g) one molecule or atom in the gas.", "surface": "Si₀.₅Ge₀.₅(100)-(2×1), with one H on each dimer atom.", "molecules": ["H, hydrogen atom"], "series": [{"series": "A radical breaks one of a surface atom's bonds (the etchant: H; the surface: Si₀.₅Ge₀.₅(100)-(2×1), with one H on each dimer atom; the site: 2; the atom's end groups: H; the atom's bonds to the solid: 3; the atom that the radical attacks: the reacting one; the kind of bond: one to the solid)", "what_changes": "the bond", "here": "to *Si (a back bond)"}, {"series": "A radical breaks one of a surface atom's bonds (the etchant: H; the atom's end groups: H; the atom's bonds to the solid: 3; the atom that the radical attacks: the reacting one; the kind of bond: one to the solid)", "what_changes": "the surface and its site, and where an atom has unlike bonds the one that breaks", "here": "Si₀.₅Ge₀.₅(100)-(2×1), with one H on each dimer atom; site 2; (*Ge)(*GeH)(*Si)SiH; bond to *Si (a back bond)"}, {"series": "A radical breaks one of a surface atom's bonds (the etchant: H; the surface: Si₀.₅Ge₀.₅(100)-(2×1), with one H on each dimer atom; the site: 2; the atom's end groups at first: H; the atom that the radical attacks: the reacting one; the kind of bond: one to the solid; the earlier steps' gas: H₂)", "what_changes": "the number of earlier steps on that atom, and where an atom has unlike bonds the one that breaks", "here": "0, (*Ge)(*GeH)(*Si)SiH, bond to *Si (a back bond)"}], "method": {"slab": "The slab was cut from the bulk crystal, with 7 atomic layers and an H-capped back. The lowest 2 layers and their H are held. For this record DFT relaxed all but the 32 held atoms of the slab's 80 (Ge₂₈Si₂₈H₂₄), in a periodic cell of 11.07 by 11.07 Å at 90° (1.22 nm²) that is 25 Å high. The cell's sides and the held atoms' places were set beforehand, with our DFT code, another plane-wave PAW code.", "dft": "Plane-wave PAW DFT in VASP 6.6.1, with a cutoff of 500 eV, a 2×2 mesh of k-points shifted from Γ by 0.5 and 0.5 of a step, Gaussian smearing of 0.01 eV and a dipole correction. Each gas is one molecule in a box, at the same cutoff. The PAW datasets are VASP's Ge_GW, H_GW and Si, whose projectors are applied in real space on slabs. Structures were converged on r²SCAN+rVV10's own forces, to 0.03 eV/Å unless a doubt says otherwise, by our optimiser, in which a learned potential only chooses the next point. Each energy is then a single point from a fresh start, with its total moment held at a whole number. Where a closed shell on a slab had orbitals that polarise easily, or a narrow gap, a start with opposed moments was tried too, and a triplet if that won, if the gap was narrow or, in r²SCAN+rVV10, if one atom had filled and empty levels close together. A molecule with a small gap was tried at other total moments. Other methods began from r²SCAN+rVV10's moments, and on a slab kept an open shell's total. The lowest state is given, and that search can miss a lower one. The values in HSE06-D3(BJ), rev-vdW-DF2 and RPBE are such single points on r²SCAN+rVV10's structures, and not those methods' own minima or saddles. RPBE has no dispersion term, so can put a state that dispersion binds, as it does a large adsorbed molecule, far too high. Short launches in RPBE start each run, seed its spins, and print the charges of r²SCAN+rVV10's orbitals, which they then hold still. Their energies and forces, of which VASP can warn, aren't used. HSE06's exact exchange is on VASP's coarser grid (PRECFOCK = Fast), which by an estimate puts about 1% of such cases off by 0.02 to 0.05 eV, or over 10% of a small value.", "search": "Paths were searched with the potential PET-MAD (PET-MAD-S 1.6, learned from r²SCAN without spin), with D3(BJ) added. From 1 choice of reacting atoms it relaxed 80 poses with the bonds half made, tried to climb from 2 of them to saddles, and drove the bonds from 10 other starts, and found 6 paths, repeats included. One of the lowest paths was then tried in DFT. A lower path, or another reaction altogether, may exist. Any barrier between the gas and the path's start wasn't searched for in DFT. Beside those counts, a second search from 24 new starts, with another learned potential, offered DFT no further path. Paths that begin after some other reaction were refused. That was so for 2 of the first search's tries, so another reaction may come first. The lowest product was also sought by a second search, from new starts.", "clusters": "A value “on a cluster” is the slab's in HSE06-D3(BJ), plus the named method's less HSE06-D3(BJ)'s on H17Ge4Si5, which is cut from each structure around the reacting atoms, with H on its 12 cut bonds. A gas is its own cluster. Those runs are PySCF's, all-electron and scalar-relativistic (X2C), with density fitting and no counterpoise correction. The functionals are in x2c-TZVPPall with added diffuse functions, and the VV10 and rVV10 terms are evaluated on densities that were converged without them. Whatever the cluster leaves out, such as most of a molecule's binding by dispersion, stays the hybrid's. As a test of the cut, the change from r²SCAN+rVV10 to HSE06-D3(BJ) in the reaction energy differs by 0.04 eV between cluster and slab, or 4% of that value. In six steps of deposition, ωB97M-V's values on a cluster lay a mean 0.07 eV (6%) from its values on the whole slab in our DFT code, mostly binding more, and 0.19 eV (25%) for one adsorption.", "zero_point_terms": "They are harmonic, from the vibrations of 11 atoms at and around the reacting bonds, with all the others held. DFT's are from central differences of 0.03 Å, which soften the turning of an X–H, so that a free H₂'s or HF's reads up to about 200i cm⁻¹. "}, "known_errors": ["For five abstractions of H from silanes and germane by H or Br atoms in the gas, whose measured activation energies are 0.03 to 0.22 eV, r²SCAN+rVV10 and HSE06-D3(BJ) gave no barrier, and CCSD(T) on r²SCAN+rVV10's paths was 67% too low, so all missed our mark. The highest step of one atom's removal didn't predict the measured activation energies of eight whole etches of Si and SiO₂, and missed our mark. Three of those, all by halogens or their atoms, had a stage for which no path to a stable product was found, and the other five were off by 0.8 eV on average (about 80%). These checks, and any counts of repeated searches, are from calculations in our DFT code, another code. The quickest 26 of 28 steps that were searched afresh in both codes had the same sort of outcome, though in one a search found only a part of the path. Their r²SCAN+rVV10 barriers and other energies differed by a mean 0.018 eV (under 2%), and by at most 0.05 eV but for two reaction energies (0.13 and 0.28 eV), whose searches probably found different products. The other 2 weren't compared.", "In a random 44 steps with a whole barrier, a harder search from another seed moved that by a mean 0.04 eV (3%), and lowered no highest saddle by over 0.05 eV, but in two it found only a barrier 0.3 or 0.5 eV (5 or 48%) higher. Of eight with a partial or stray path, it lowered one by 1.05 eV (75% of those barriers' mean). Of 11 with no barrier, it gave a saddle in one. ", "Energies are electronic ones, extrapolated to no smearing, with no zero-point, thermal or entropy terms and no spin–orbit coupling. They hold for this slab and coverage, and the slab's size wasn't varied for this case."], "doubts": ["Semilocal DFT spreads an unpaired electron too widely, which usually lowers a radical's barriers, and can remove them.", "The alloy is one random arrangement, with each layer half Ge and every dimer Si–Ge, whereas Ge gathers at a real face."], "reacting_bonds": {"mechanism_searched": "The radical binds to the reacting Si atom, and the bond parts. An attack on the bond's other atom is another step.", "site_and_mechanism": "directly", "bonds_to_form": ["Si49–H81"], "bonds_to_break": ["Si49–Si42"]}, "outcome": "No barrier was found along this path. DFT followed it downhill to the reacted state. It starts 0.07 eV below the reactants apart, with the gas's nearest atom 2.4 Å from one of the surface's.", "values": [{"quantity": "barrier from the path's start to its end", "definition": "No saddle was found, in r²SCAN+rVV10. The other methods didn't test that.", "eV": {"r²SCAN+rVV10": 0.0}}, {"quantity": "reaction energy", "definition": "The energy of the path's end less that of the reactants apart. It's negative where the step releases energy. The product is the minimum in which this path ends, and may not be the lowest.", "eV": {"r²SCAN+rVV10": -1.03, "HSE06-D3(BJ)": -0.97, "rev-vdW-DF2": -1.11, "RPBE": -0.91, "ωB97M-V on a cluster": -1.02}, "agreement": "The slab's 3 methods with dispersion agree on the sign, and span 0.14 eV, or 14% of r²SCAN+rVV10's value. RPBE, without dispersion, has the same sign as r²SCAN+rVV10.", "zero_point_term_to_add_eV": {"r²SCAN+rVV10": 0.19}}], "notes": ["A separate search over sites and conformers found no product of this equation alone that lies more than 0.05 eV below this path's."], "states": {"about": "All of these are r²SCAN+rVV10's, unless a key names another method. An atom's number is its place in the cell, and a bonded neighbour is any atom within about 1.3 times the sum of the covalent radii, which at a saddle can be a mere contact. Energies count from the surface before the step, with any arriving gas far away. Stiff vibrations are the harmonic ones above 1300 cm⁻¹, of the atoms around the reacting bonds alone. An atom's moment is that within its Voronoi cell. A slab's gap and edges are those of the whole thin slab at its k-points, surface states and underside included, so they aren't the material's own. Those points omit Γ, so they can overstate even the slab's gap, and serve only to compare states. The dipole is the whole cell's, and is positive where its positive end is on top. Bader's charges are left out where their basins were doubtful, and on a slab with covalent bonds between like atoms, where their signs can mislead. Hirshfeld's are on another scale, and are usually several times smaller. ", "in_order": [{"state": "the surface before the step", "is": "a minimum", "lengths_Å": {"Si49–Si42": 2.36}, "stiff_vibrations_per_cm": [2078, 2085, 2156], "bonded_neighbours_Å": {"Si42": "Si37 2.36, Si49 2.36, Si34 2.39, Ge50 2.41", "Si49": "H73 1.49, Si42 2.36, Ge41 2.40, Ge52 2.45"}, "hirshfeld_charges_e": {"Si42": 0.0, "Si49": 0.08}, "gap_eV": {"r²SCAN+rVV10": 1.68, "HSE06-D3(BJ)": 2.07}, "band_edges_from_the_vacuum_eV": {"r²SCAN+rVV10": {"highest_filled": -5.06, "lowest_empty": -3.38}, "HSE06-D3(BJ)": {"highest_filled": -5.27, "lowest_empty": -3.2}}, "dipole_e_Å": 0.01}, {"state": "the arriving gas", "is": "an atom of H", "bonded_neighbours_Å": {"H81": "none"}, "hirshfeld_charges_e": {"H81": 0.0}, "moments_muB": {"molecule": 1.0, "H81": 1.0}}, {"state": "the path's start", "is": "no minimum, but the point from which DFT's free relaxation began, as the potential's search placed it", "energy_eV": -0.07, "lengths_Å": {"Si49–H81": 3.3, "Si49–Si42": 2.36}}, {"state": "the path's end", "is": "a minimum", "energy_eV": -1.03, "lengths_Å": {"Si49–H81": 1.5, "Si49–Si42": 3.38}, "stiff_vibrations_per_cm": [2072, 2089, 2121, 2183], "bonded_neighbours_Å": {"Si42": "Si37 2.33, Si34 2.35, Ge50 2.39", "Si49": "H73 1.49, H81 1.50, Ge41 2.43, Ge52 2.43", "H81": "Si49 1.50"}, "hirshfeld_charges_e": {"Si42": 0.02, "Si49": 0.13, "H81": -0.08}, "moments_muB": {"cell": 1.0, "Si42": 0.58}, "gap_eV": {"r²SCAN+rVV10": 0.85, "HSE06-D3(BJ)": 1.16}, "dipole_e_Å": -0.02}]}, "structures": {"about": "Positions in Å of the reacting groups and the atoms that hold them, with the vacuum along +z. The minima and saddles are r²SCAN+rVV10's. The slab is periodic in its plane, so two bonded atoms may be printed a cell apart.", "the path's start": "Si34 5.54 8.31 12.65; Si37 8.28 5.54 12.37; Ge41 4.22 4.07 13.96; Si42 6.99 6.84 13.86; Si49 6.07 5.08 15.12; Ge50 8.80 7.78 15.14; Ge52 7.78 3.32 15.18; H73 5.72 5.50 16.51; H81 5.56 3.71 18.08", "the path's end": "Si34 5.52 8.35 12.61; Si37 8.25 5.53 12.37; Ge41 4.26 4.07 14.04; Si42 7.01 6.94 13.75; Si49 5.90 4.47 15.78; Ge50 8.77 7.79 15.13; Ge52 7.87 3.16 15.25; H73 6.13 5.85 16.30; H81 5.33 3.70 16.93"}, "run_times": ["search for the step's paths with the learned potential PET-MAD and D3(BJ) (81 atoms): 569 s on 16 vCPUs (AMD EPYC).", "starts for a second search with the learned potential PET-MAD and D3(BJ) (81 atoms): 93 s on 8 vCPUs (AMD EPYC).", "searches for saddles and their ends with a learned potential, and not DFT (81 atoms): 136 s on one shared H100.", "search for the lowest product with the learned potential PET-MAD and D3(BJ) (81 atoms): 155 s on 16 vCPUs (AMD EPYC).", "first guesses at the step's saddles with the learned potential PET-MAD and D3(BJ) (81 atoms): 108 s on 16 vCPUs (AMD EPYC).", "relaxations with a learned potential, and not DFT (81 atoms): 11 s on one shared H100.", "checks of the proposed structures with the learned potential PET-MAD and D3(BJ) (81 atoms): 24 s on 8 vCPUs (AMD EPYC).", "single points of a molecule or a capped cluster in HSE06-D3(BJ), ωB97M-V, r²SCAN+rVV10, in a triple-zeta basis, in PySCF, 2 runs (25 to 26 atoms): 319 to 838 s each on 16 vCPUs (AMD EPYC).", "single points of a molecule or a capped cluster in HSE06-D3(BJ), ωB97M-V, r²SCAN+rVV10, in a triple-zeta basis, in PySCF (1 atoms): 7 s on 8 vCPUs (Intel Xeon)."]}